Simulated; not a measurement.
{"formula": "La3FeIn", "space_group": "Pm-3m", "property": "relaxed structure and formation energy", "method": {"name": "r²SCAN", "program": "dft", "known_error": "On alloys and other crystals with few anions or none in our tests, it missed measured formation enthalpies by 0.05 eV per atom and volumes by 1.5% on average. Its competing phases and elements may have used any of our builds. Put on one zero, their energies agreed within 0.13 meV per atom in nine of ten, but about one magnetic run in fifty ended in another state."}, "notes": ["A learned potential took the relaxation's first steps, and DFT finished it. No distortion of lower symmetry was looked for, except any that an order of spins or orbitals brings, so the crystal may be unstable against one.", "The hull is built from a list of measured and predicted phases of these elements, in the same method. Most of those were relaxed by a learned potential and then loosely by DFT, which in a few left the potential's cell as it was.", "In our tests the cohesive energies of 22 transition metals missed by 0.4 eV per atom on average, and a compound carries its elements' errors in proportion.", "The states at the Fermi level are averaged over about 0.1 eV.", "The formation energy is relative to double hcp La, ferromagnetic bcc Fe and tetragonal In.", "Our list of phases has no other structure of this formula, so none was compared.", "r²SCAN puts the magnetic metals Cr, Fe and Co too low in energy beside many of their compounds, so one that has been made can seem unstable, most of all where that element is among its competing phases. In our tests, the formation energies of CoSb, Co₂P, Zr₂Co, HfCo₂, FeGe, FeSi and Cr₃Si lay about 0.1 to 0.2 eV per atom above measured ones, but those of Pt's alloys with Cr or Fe (CrPt₃, FePt, FePt₃ and Fe₃Pt) lay about as far below."], "values": {"formation_energy_eV_per_atom": -0.161, "energy_above_hull_meV_per_atom": 152, "cohesive_energy_eV_per_atom": 3.93, "band_gap_eV": 0.0, "states_at_fermi_level_per_eV_per_atom": 0.9, "unenhanced_sommerfeld_coefficient_mJ_per_K2_per_mol_of_atoms": 2.11, "density_g_per_cm3": 6.73, "volume_Å3_per_atom": 29.01, "magnetic_order": "none", "dimensions_of_bonding": 3, "is_polar": false, "nearest_neighbours_Å": {"La–Fe": 2.63, "La–In": 3.72}, "neighbours": {"La": "2 Fe at 2.63 Å (180° apart), 8 La at 3.72 Å and 4 In at 3.72 Å", "Fe": "6 La at 2.63 Å [octahedron]", "In": "12 La at 3.72 Å [cuboctahedron]"}, "lowest_mixture_of_other_formulas": [{"formula": "La3In", "space_group": "P6_3/mmc", "share_of_atoms": 0.8, "formation_energy_eV_per_atom": -0.392, "structure_is_by_analogy": true}, {"formula": "Fe", "share_of_atoms": 0.2}], "energy_above_that_mixture_meV_per_atom": 152}, "structure": {"cell": {"a": 5.254}, "sites": [["La", "3c", 0, 0.5, 0.5], ["Fe", "1b", 0.5, 0.5, 0.5], ["In", "1a", 0, 0, 0]], "relaxed_in": "r²SCAN", "before_relaxation": {"source": "a calculated one from the Alexandria database", "space_group": "Pm-3m", "cell": {"a": 5.281}, "sites": [["La", "3c", 0, 0.5, 0.5], ["Fe", "1b", 0.5, 0.5, 0.5], ["In", "1a", 0, 0, 0]]}}, "notes_on_the_results": {"notes": ["The La₃In in the mixture lies 6 meV per atom below a measured form, which is in space group Pm-3m (COD 1538828).", "No lower state came from starting with parallel or opposed spins."]}, "run_times": {"relaxation_and_ground_state": ["The learned potential PET-OMat, first guess at the structure, which DFT may not use (5 atoms): 5 s on 4 vCPUs (AMD EPYC).", "r²SCAN single point, 12 runs: from 3 s (5 atoms, 256 k-points, light settings) to 19 s (10 atoms, 128 k-points, spin-polarised, light settings) on 4 vCPUs, summing to 1.8 min.", "r²SCAN relaxation, 3 runs (5 atoms, 256 k-points): from 11 s (4 steps) to 18 s (spin-polarised, 5 steps) on 4 vCPUs, summing to 45 s.", "r²SCAN single point with band energies (5 atoms, 500 k-points, bands at 78 k-points): 13 s on 4 vCPUs (Intel Xeon).", "Together these used 11 vCPU-minutes."]}}